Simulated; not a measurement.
{"formula": "Y4Zn2InAl", "space_group": "R-3m", "property": "electric field gradients and quadrupole couplings", "method": {"name": "r²SCAN", "program": "dft", "known_error": "In our tests on 74 crystals, 83 quadrupole couplings of various elements lay typically 10% from the measured ones, and within 25% four times in five, though small ones can be far off."}, "notes": ["The gradients are for atoms at rest. Vzz is the tensor's principal value of largest size. A coupling is the size of eQVzz/h, for the isotope's tabulated quadrupole moment Q (Stone, IAEA, INDC(NDS)-0833, 2021). A site's number counts its element's sites in the structure's order.", "Spin–orbit coupling is left out, which can move the gradients at and beside In. In our tests it moved some heavy elements' by next to nothing, and Bi's in Bi₂Se₃ by over half."], "caution": "Some of these results are doubtful; see the notes after them.", "structure": {"cell": {"a": 5.131, "c": 25.174}, "sites": [["Y", "6c", 0, 0, 0.1275], ["Y", "6c", 0, 0, 0.3776], ["Zn", "6c", 0, 0, 0.2492], ["In", "3a", 0, 0, 0], ["Al", "3b", 0, 0, 0.5]], "relaxed_in": "r²SCAN", "starting_structure": "a calculated one from the Alexandria database"}, "values": {"sites": {"Y1": {"Vzz_1e21_V_per_m2": 0.42, "asymmetry": 0.0}, "Y2": {"Vzz_1e21_V_per_m2": -0.45, "asymmetry": 0.0}, "Zn": {"Vzz_1e21_V_per_m2": 0.02}, "In": {"Vzz_1e21_V_per_m2": 0.47, "asymmetry": 0.0, "isotope": "115In", "quadrupole_coupling_size_MHz": 8.83, "highest_NQR_line_MHz": 1.47}, "Al": {"Vzz_1e21_V_per_m2": -0.04, "asymmetry": 0.0, "Vzz_axis": "along c (towards a neighbouring Y)", "isotope": "27Al", "quadrupole_coupling_size_MHz": 0.15, "highest_NQR_line_MHz": 0.045}}}, "ground_state": {"method": "r²SCAN", "program": "dft", "energy_above_hull_meV_per_atom": 20, "magnetic_order": "none"}, "notes_on_the_results": {"notes": ["By Löwdin's projections, Al's p orbital along the axis of Vzz holds 0.92 electrons, and the two across it 0.92 each on average. These counts move charge from anions to cations, so they compare only between sites with like neighbours, and to about 0.03 electron. In our tests an imbalance of under 0.2 electron followed the gradient poorly.", "At Y1, Y2, Zn and In, a coarser mesh of k-points may change the gradient by up to a quarter, or by 0.04 × 10²¹ V/m² where it is small.", "At Zn the asymmetry comes out as 0.00, and 67Zn's coupling and highest NQR line as 0.055 and 0.017 MHz. Only Vzz is given as a value, and it shows only that the gradient is near zero, since in a metal so small a one may be mostly the k-mesh's noise."]}, "run_times": {"this_property": ["r²SCAN single point with electric field gradients, 2 runs (8 atoms): 9 s (1,323 k-points) and 12 s (2,048 k-points) on 16 vCPUs (AMD EPYC).", "r²SCAN single point (8 atoms, 500 k-points): 17 s on 4 vCPUs (AMD EPYC).", "Together these used 6.7 vCPU-minutes."]}}